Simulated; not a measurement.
{"subject": "Diffusion of one Cu adatom on Cu(100) with a quarter monolayer of N", "series": ["Adatoms on Cu(100) with a quarter monolayer of N, in which the adatom changes", "Cu adatoms on Cu(100), with a quarter monolayer of an adsorbate, in which the adsorbate changes"], "substrate": "The cell has Cu₈₀N₄ and one adatom, in 10.07 × 10.07 Å at 90°, and is 23.9 Å high. It was cut from the fcc crystal (a = 3.561 Å in r²SCAN+rVV10), with close-packed rows along x, and its lowest 32 atoms are held. The added element's arrangement is a chosen model, p(2×2) and begun in the fourfold hollows, and wasn't compared with others, such as mixed, clustered or misfitted ones. The clean slab was relaxed in each semilocal method, also from one random shake, which found nothing lower by over 0.02 eV. No other reconstruction was tried, whatever the real face does.", "method": {"r²SCAN+rVV10": "Plane-wave PAW in the DFT code, with a cutoff of 510 eV (the middle of a smooth one), 3 × 3 k-points centred on Γ, Gaussian smearing of 0.15 eV extrapolated to zero, and a dipole correction. Sites and saddles were run without spin, unless a test of each found a lower magnetic state. Each site and saddle is converged to 0.03 eV/Å on DFT's own forces, and each saddle's DFT curvature along its path is negative or nearly zero, unless a doubt says otherwise. Forces had an SCF tolerance of 1e-6 eV an atom, which is looser than the default. Each energy had the default, and the program's search for lower electronic states.", "PBEsol": "Converged in the same way at its own lattice constant (+0.1%), with a cutoff of 510 eV. Its points began at r²SCAN+rVV10's, and it had no search of its own for other sites or paths.", "RPBE": "Converged in the same way at its own lattice constant (+3.2%), with a cutoff of 510 eV. Its points began at r²SCAN+rVV10's, and it had no search of its own for other sites or paths.", "search": "The learned potential PET-MAD-S v1.6.0, corrected to this case's 15 r²SCAN+rVV10 points, proposed the structures. From 9 unlike places it found 2 sites and traced 2 paths between sites. Exchange with the surface's atoms isn't covered. Every energy here is DFT's, but which sites a saddle joins, and the stability of each point in other directions, rest on that corrected potential.", "left_out": "The energies have no zero-point or thermal part, and no spin–orbit coupling. The cell is neutral, and the surface has no defects but those named."}, "known_errors": ["No measurement on a strained, capped, alloyed or partly covered metal was compared. Against 87 measured barriers on flat faces, mostly of metals, r²SCAN+rVV10's median error is 26% (0.08 eV), more often too high than too low, which misses our mark of 20%. Between cases that share an adatom or a substrate and differ by over 0.1 eV, it has the right order in 169 of 186 pairs, with a mean error of 47% of the mean difference. The measurements have errors too, and those of different laboratories sometimes differ severalfold. On the 67 that all three have, the median errors are 25% in r²SCAN+rVV10, 26% in PBEsol and 19% in RPBE.", "Against 26 measured adsorption energies of metal atoms, nearly all on metals, r²SCAN+rVV10's median error is 26% (0.53 eV; always guessing the measured median gives 15%), and it binds too strongly in 21. That misses our mark of 10%.", "A harder search from other starts, begun on another potential, was made for 24 random cases of this sort. It changed none of 31 barriers by over 0.03 eV, and 2 more had a value in only one of the searches. Rearranged structures are only met by chance, and it met one over 0.1 eV below the usual search's lowest in 1 of those cases. In one its lowest site was 1.6 eV (20%) higher.", "In 15 random cases on flat metals, two more layers with a finer k-mesh and more vacuum changed barriers by a mean of 0.01 eV (2% of their mean size) and at most 0.03 eV, and adsorption energies by a mean of 0.04 eV (1% or less of their mean size) and at most 0.14 eV. In 1 case the larger cell gave no barrier. In one more the two cells' lowest sites were unlike structures, 2.8 eV apart.", "In 11 random cases on flat metals, a wider cell changed barriers by a mean of 0.01 eV (3% of their mean size) and at most 0.07 eV, and adsorption energies by a mean of 0.04 eV (1% of their mean size) and at most 0.11 eV. In one more the two cells' lowest sites were unlike structures, 1.1 eV apart."], "meanings": "An adsorption energy is from the clean slab and the free atom, and is negative where the atom binds. A barrier for hopping is the highest saddle on the lowest route that was found from the adatom's lowest site to a copy of it, less that site's energy. A structure counts as rearranged, and not as a site, if an atom of the slab has left its place, or if the adatom lies over 2 Å below where it would touch the slab from above (by covalent radii). The capping N isn't counted in that height, so a site may lie between the caps or under them. At a site the N may have moved to the next hollow, but not off the slab.", "energies_eV": {"barrier for hopping, in the easiest direction": {"r²SCAN+rVV10": 0.778, "PBEsol": 0.796, "RPBE": 0.692}, "adsorption energy": {"r²SCAN+rVV10": -3.102, "PBEsol": -3.058, "RPBE": -2.259}}, "agreement_between_methods": ["The barrier for hopping spans 0.104 eV among these 3 methods, or 14% of their mean size.", "The adsorption energy spans 0.843 eV among these 3 methods, or 30% of their mean size.", "They agree on the sign of each energy that more than one of them gives."], "rates_per_second": {"about": "At 25, 100, 250 and 400 °C, for crossing one copy of that saddle from the site that its barrier counts from, by transition-state theory with no tunnelling or recrossing. Every method takes r²SCAN+rVV10's prefactors, which treat the adatom alone, on a held slab, as a quantum harmonic oscillator. The prefactors haven't been checked against measurements, and an error of 0.1 eV in a barrier changes a rate 49-fold at 25 °C and 5.6-fold at 400 °C.", "hopping, in the easiest direction": {"prefactor": "4.4e12, 4.4e12, 4.3e12, 4.3e12 (from vibrations of 3.9, 3.9 and 5.3 THz at the site, and 3.3 and 5.6 THz across the saddle)", "r²SCAN+rVV10": "3.1e-1, 1.4e2, 1.4e5, 6.5e6", "PBEsol": "1.5e-1, 7.7e1, 9.3e4, 4.7e6", "RPBE": "8.8e0, 2.0e3, 9.3e5, 2.9e7", "fastest_over_slowest": "57, 25, 10, 6"}}, "routes_in_r²SCAN+rVV10": {"barrier for hopping, in the easiest direction": "Routes of this height span the whole plane. On the corrected potential one of them has 2 moves, of 2.6 and 2.6 Å, and advances by (0.0, -5.0) Å."}, "sites_and_saddles_in_r²SCAN+rVV10": {"lowest site": {"place": "a fourfold hollow", "nearest_neighbours_A": "4 Cu at 2.38", "height_over_the_clean_slab's_outermost_atom_A": 1.18, "most_displaced_atom_of_the_slab": "Cu, by 0.04 Å", "adatom's_Bader_charge_e": 0.08, "adatom's_Hirshfeld_moment_muB": 0.0, "change_in_the_work_function_eV": -0.39, "atoms_around_the_adatom_A": "Cu 0.00 0.00 0.00; Cu 1.24 1.24 -1.61; Cu -1.24 1.24 -1.61; Cu 1.24 -1.24 -1.61; Cu -1.24 -1.24 -1.61; Cu 0.00 0.00 -3.40; N -2.54 2.54 -1.16; N 2.54 2.54 -1.16; N 2.54 -2.54 -1.16; N -2.54 -2.54 -1.16"}, "saddle of the hop": {"energy_over_the_lowest_site_eV": 0.778, "place": "0.2 Å from a bridge", "nearest_neighbours_A": "1 Cu at 2.29, 1 Cu at 2.30", "height_over_the_clean_slab's_outermost_atom_A": 1.39, "most_displaced_atom_of_the_slab": "Cu, by 0.08 Å", "adatom's_Bader_charge_e": 0.18, "adatom's_Hirshfeld_moment_muB": 0.0, "change_in_the_work_function_eV": -0.48, "adatom's_rough_share_of_the_motion_along_the_path": 0.96, "atoms_around_the_adatom_A": "Cu 0.00 0.00 0.00; Cu 1.26 -0.21 -1.90; Cu -1.27 -0.20 -1.90; N 2.54 1.10 -1.36; N -2.55 1.10 -1.36; Cu 1.21 2.37 -1.80; Cu -1.23 2.38 -1.80; Cu 1.22 -2.64 -1.81; Cu -1.23 -2.64 -1.81; Cu -0.01 1.11 -3.68; Cu -0.01 -1.44 -3.63"}, "other site 1": {"energy_over_the_lowest_site_eV": 0.241, "place": "0.6 Å from a fourfold hollow", "nearest_neighbours_A": "1 N at 2.01, 2 Cu at 2.33, 2 Cu at 2.62", "height_over_the_clean_slab's_outermost_atom_A": 1.14, "most_displaced_atom_of_the_slab": "N, by 0.33 Å", "adatom's_Bader_charge_e": 0.34, "adatom's_Hirshfeld_moment_muB": 0.0, "change_in_the_work_function_eV": -0.35, "atoms_around_the_adatom_A": "Cu 0.00 0.00 0.00; N 0.00 1.82 -0.84; Cu 1.36 0.74 -1.74; Cu -1.36 0.74 -1.74; Cu -1.28 -1.72 -1.50; Cu 1.28 -1.72 -1.50; N 0.00 -3.08 -1.18; Cu 0.00 -0.56 -3.44; Cu -1.24 3.19 -1.55; Cu 1.24 3.19 -1.55; Cu 0.00 1.97 -3.49; Cu -3.76 0.64 -1.62; Cu 3.76 0.65 -1.62"}}, "clean_surface": {"work_function_eV": {"r²SCAN+rVV10": 5.04, "PBEsol": 5.04, "RPBE": 4.76}, "top_layer's_d_band_centre_from_the_Fermi_level_eV": {"r²SCAN+rVV10": {"Cu": -2.86}}}, "free_atom": {"moment_muB": {"r²SCAN+rVV10": 1.0, "PBEsol": 1.0, "RPBE": 1.0}}, "run_times": ["r²SCAN+rVV10 relaxation of a bulk metal in the DFT code (1 atoms): 8 s on 8 vCPUs (AMD EPYC).", "r²SCAN+rVV10 relaxation of a clean slab (84 atoms): 502 s on 16 vCPUs (AMD EPYC).", "search for sites and paths on the learned potential PET-MAD-S v1.6.0 (85 atoms): 118 s on 8 vCPUs (AMD EPYC).", "r²SCAN+rVV10 single points that steer the search in the DFT code, 4 runs (85 atoms): 46 to 203 s each on 16 vCPUs (AMD EPYC).", "search for sites and paths on the learned potential PET-MAD-S v1.6.0, corrected to the DFT points so far, 3 runs (85 atoms): 141 to 503 s each on 8 vCPUs (AMD EPYC, Intel Xeon).", "r²SCAN+rVV10 points that settle a minimum, and its search for lower states, in the DFT code, 2 runs (85 atoms): 475 to 664 s each on 16 vCPUs (AMD EPYC).", "r²SCAN+rVV10 points that settle a saddle, and its search for lower states, in the DFT code (85 atoms): 562 s on 16 vCPUs (AMD EPYC).", "r²SCAN+rVV10 single point of a clean slab, with the search for lower states, in the DFT code (84 atoms): 523 s on 16 vCPUs (AMD EPYC).", "r²SCAN+rVV10 states of a free atom in the DFT code (1 atoms): 30 s on 8 vCPUs (AMD EPYC).", "r²SCAN+rVV10 single points for the adatom's vibrations in the DFT code, 2 runs (85 atoms): 204 to 219 s each on 16 vCPUs (AMD EPYC).", "PBEsol relaxation of a bulk metal in the DFT code (1 atoms): 7 s on 8 vCPUs (AMD EPYC).", "PBEsol relaxation of a clean slab, 2 runs (84 atoms): 21 to 296 s each on 16 vCPUs (AMD EPYC).", "PBEsol single point of a clean slab, with the search for lower states, in the DFT code (84 atoms): 490 s on 16 vCPUs (AMD EPYC).", "PBEsol states of a free atom in the DFT code (1 atoms): 11 s on 8 vCPUs (AMD EPYC).", "PBEsol points that settle a minimum, and its search for lower states, in the DFT code, 2 runs (85 atoms): 346 to 385 s each on 16 vCPUs (AMD EPYC).", "PBEsol points that settle a saddle, and its search for lower states, in the DFT code (85 atoms): 415 s on 16 vCPUs (AMD EPYC).", "RPBE relaxation of a bulk metal in the DFT code (1 atoms): 6 s on 8 vCPUs (AMD EPYC).", "RPBE relaxation of a clean slab, 2 runs (84 atoms): 31 to 371 s each on 16 vCPUs (AMD EPYC).", "RPBE single point of a clean slab, with the search for lower states, in the DFT code (84 atoms): 537 s on 16 vCPUs (AMD EPYC).", "RPBE states of a free atom in the DFT code (1 atoms): 12 s on 8 vCPUs (AMD EPYC).", "RPBE points that settle a minimum, and its search for lower states, in the DFT code, 2 runs (85 atoms): 413 to 477 s each on 16 vCPUs (AMD EPYC).", "RPBE points that settle a saddle, and its search for lower states, in the DFT code (85 atoms): 620 s on 16 vCPUs (AMD EPYC)."]}